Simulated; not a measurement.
{"material": "Rh₂P on AlGaN₂(0001)", "family": "contacts to nitride semiconductors", "design": {"semiconductor": "AlGaN2", "face": "(0001)", "contact": "Rh2P"}, "name": "Rh₂P on AlGaN₂(0001)", "semiconductor": "AlGaN2", "semiconductor_face": "(0001)", "contact": "Rh2P", "contact_structure": "relaxed from COD 1539071", "contact_space_group": "Fm-3m", "spin": "none, so any magnetic order is left out", "terminating_element": null, "segregated_element": null, "method": "Periodic cells of alternating semiconductor and contact, each with two interfaces and its own orientation of the contact, which takes the strain. The learned potential PET-MAD chose each cell's endings and arrangement. Our DFT code then relaxed all but the semiconductor's middle in r²SCAN (PAW, 480 eV). A barrier joins r²SCAN's Fermi level to the bulk's HSE06 band edges through the electrostatic potential in that middle, with spin–orbit coupling in the valence edge. It is the named face's, and the interface energy is the mean of that face's and the opposite one's. The interface energy is against the bulk semiconductor and the strained contact, whose strain energy is the learned potential's, at the chemical potentials given, which are in the middle of any range that is left free, and against the pure element for any added atoms. That with no reservoir has each cell at the potentials that favour it least, of those that the two crystals allow with the difference between the two mixed elements held as given. A relaxation has settled once its forces are under 0.12 eV/Å and the next step promises under 0.03 eV, or once they are under 0.35 eV/Å and two steps have gained under 0.03 eV.", "check_against_measurements": {"summary": "This method failed its comparison with measurements on such contacts. Against published electron barriers of 13 contacts on GaN and AlN, it was 1.16 eV off (root mean square), though studies of n-type and p-type layers differ by more than that among themselves. Within one study, the difference between two contacts was 1.00 eV off, which is worse than the 0.42 eV of predicting none. AlGaN₂, BN, most compounds and interface energies are unchecked. That comparison came before the search was made to favour stoichiometric faces, and a rerun of most of its cases was still worse than predicting none. The calculated gaps of GaN and AlN are 3.15 and 5.61 eV, against a measured 3.43 (Liu et al., MRS Proceedings) and 6.02 (Physical Review B 82, 075208, 2010). So these values are this method's, and aren't known to be a real contact's.", "properties": {}}, "notes": ["across this face the ordered alloy is a stack of pure planes, and each face is tried with only three of its four endings, so which parent compound's layer the contact meets, and a surplus of up to a plane, needn't be a preference", "on this polar face the barrier is rough, as the potential's slope in the semiconductor's middle is followed in a straight line to the face", "every interface is clean and at 0 K; the search lets the outer 3 to 4 Å of each crystal mix, which for a reactive metal can take up most or all of the contact, as that may be only 11 Å thick", "the search is short and can miss the lowest arrangement, and the barriers have no image lowering or band bending", "the k-mesh is shifted to leave out the zone's centre, so states at a band's very edge aren't sampled; a negative barrier means that the Fermi level lies in the band, and its size is rough", "VASP supplied the band edges' small steps from the k-mesh to the true extrema, and the spin–orbit shift", "the two mixed elements' chemical potentials differ as the energies of formation of AlN and GaN do, or as nearly as the contact allows", "in choosing the cells, any more or less N than a stoichiometric face has was priced at whichever end of the semiconductor's range of chemical potentials favours it least", "AlGaN₂ is an ordered crystal, which stands for the alloy with equal parts", "the search could add or remove outer atoms, so the element that meets the contact needn't be the one that usually ends this face"], "electron_barrier_eV": 1.85, "hole_barrier_eV": 2.33, "hse06_band_gap_eV": 4.18, "interface_energy_J_per_m2": 2.0, "interface_energy_with_no_reservoir_J_per_m2": 2.38, "values_are": "means over the cells", "cells_without_a_result": 0, "barrier_standard_error_eV": 0.14, "barrier_standard_error_is": "from these cells' scatter", "chemical_potentials_against_the_elements_eV": {"Al": -2.6, "Ga": -0.65, "N": -0.65, "Rh": -0.63, "P": -1.27}, "cells": [{"contact_face": "(100)", "contact_strains_percent": [-1.1, -4.8], "area_angstrom2": 42.8, "formula": "Al20Ga25N45P15Rh29", "electron_barrier_eV": 1.47, "hole_barrier_eV": 2.71, "interface_energy_J_per_m2": 2.25, "rough_electron_barrier_at_the_opposite_face_eV": 3.02, "k_mesh": [6, 4, 1], "largest_force_eV_per_angstrom": 0.103, "relaxation_settled": true, "thickest_mixed_layer_angstrom": 0.0, "contact_atoms": 44, "contact_atoms_over_3.6_angstrom_from_the_semiconductors": 35, "structure_from_the_learned_potential": {"lattice_angstrom": [[0.0, 5.448, 0.0], [-7.864, -2.724, 0.0], [1.31, 0.277, 37.665]], "species": ["Rh", "Rh", "Rh", "Rh", "Rh", "Rh", "P", "P", "P", "Rh", "Rh", "Rh", "Rh", "Rh", "N", "N", "N", "N", "N", "Ga", "Ga", "Ga", "Ga", "Ga", "N", "N", "N", "N", "N", "Al", "Al", "Al", "Al", "Al", "N", "N", "N", "N", "N", "Ga", "Ga", "Ga", "Ga", "Ga", "N", "N", "N", "N", "N", "Al", "Al", "Al", "Al", "Al", "N", "N", "N", "N", "N", "Ga", "Ga", "Ga", "Ga", "Ga", "N", "N", "N", "N", "N", "Al", "Al", "Al", "Al", "Al", "N", "N", "N", "N", "N", "Ga", "Ga", "Ga", "Ga", "Ga", "N", "N", "N", "N", "N", "Al", "Al", "Al", "Al", "Al", "N", "N", "N", "N", "N", "Ga", "Ga", "Ga", "Ga", "Ga", "P", "P", "P", "Rh", "Rh", "Rh", "Rh", "Rh", "Rh", "P", "P", "P", "Rh", "Rh", "Rh", "Rh", "Rh", "Rh", "P", "P", "P", "Rh", "Rh", "Rh", "Rh", "Rh", "Rh", "P", "P", "P"], "cartesian_positions_angstrom": [[-3.151, 0.025, -15.234], [-0.532, 2.739, -15.252], [-0.514, 0.03, -15.253], [-5.787, 0.024, -15.219], [-5.775, 2.759, -15.206], [-3.15, 2.744, -15.064], [-1.788, 4.199, -13.822], [-4.494, 1.296, -13.79], [-7.096, -1.327, -13.772], [-1.058, 2.509, -12.557], [-5.26, 2.952, -12.508], [-3.16, -0.022, -12.504], [-0.214, 5.263, -12.492], [-6.06, 0.191, -12.467], [-1.542, 2.692, -10.532], [-4.751, 2.757, -10.506], [-3.143, -0.011, -10.466], [-0.019, 5.421, -10.456], [-6.275, 0.019, -10.438], [-3.15, 1.832, -9.933], [-1.581, 4.501, -9.86], [-7.853, -0.924, -9.855], [-4.713, -0.9, -9.84], [-6.292, 1.831, -9.834], [-3.148, 1.821, -7.928], [-1.576, 4.531, -7.889], [0.002, 1.811, -7.885], [-4.718, -0.908, -7.874], [-6.291, 1.819, -7.87], [-3.144, 0.007, -7.335], [-1.578, 2.717, -7.329], [-4.712, 2.723, -7.322], [-0.004, 5.444, -7.317], [-6.292, -0.001, -7.315], [-6.293, -0.001, -5.419], [-3.145, 0.005, -5.431], [-4.716, 2.723, -5.423], [-0.003, -0.001, -5.421], [-1.576, 2.722, -5.429], [-7.866, -0.908, -4.762], [-4.716, -0.907, -4.765], [-6.291, 1.817, -4.763], [-1.576, 4.539, -4.765], [-3.146, 1.816, -4.761], [-7.864, -0.908, -2.798], [-4.718, -0.908, -2.798], [-6.291, 1.816, -2.798], [-1.573, 4.54, -2.798], [-3.145, 1.816, -2.798], [-6.291, 0.0, -2.226], [-3.145, 0.0, -2.226], [-4.718, 2.724, -2.226], [0.0, 0.0, -2.226], [-1.573, 2.724, -2.226], [-6.291, 0.0, -0.334], [-3.145, 0.0, -0.334], [-4.718, 2.724, -0.334], [0.0, 0.0, -0.334], [-1.573, 2.724, -0.334], [-7.864, -0.908, 0.334], [-4.718, -0.908, 0.334], [-6.291, 1.816, 0.334], [-1.573, 4.54, 0.334], [-3.145, 1.816, 0.334], [-7.864, -0.908, 2.3], [-4.718, -0.908, 2.3], [-6.291, 1.816, 2.3], [-1.573, 4.54, 2.3], [-3.145, 1.816, 2.3], [-6.291, 0.0, 2.872], [-3.145, 0.0, 2.872], [-4.718, 2.724, 2.872], [0.0, 0.0, 2.872], [-1.573, 2.724, 2.872], [-6.288, 0.0, 4.781], [-3.146, -0.0, 4.781], [-4.714, 2.725, 4.781], [-0.005, 0.0, 4.781], [-1.579, 2.725, 4.781], [-7.867, -0.903, 5.405], [-4.715, -0.908, 5.419], [-6.289, 1.821, 5.406], [-1.577, 4.54, 5.42], [-3.146, 1.812, 5.424], [-4.717, -0.911, 7.414], [-1.573, 4.536, 7.415], [-3.145, 1.805, 7.422], [-0.001, 1.826, 7.395], [-6.289, 1.826, 7.396], [-6.291, 0.012, 7.911], [0.0, 0.012, 7.912], [-1.574, 2.719, 7.945], [-4.716, 2.72, 7.945], [-3.145, -0.013, 7.968], [-6.305, 0.048, 9.832], [0.012, 0.048, 9.835], [-4.721, 2.704, 9.875], [-1.571, 2.704, 9.875], [-3.147, -0.051, 9.901], [-6.312, 1.844, 10.442], [0.019, 1.845, 10.445], [-3.146, 1.786, 10.531], [-1.539, 4.528, 10.52], [-4.756, -0.919, 10.52], [-0.707, 4.377, 12.722], [-5.595, -1.07, 12.719], [-3.144, 1.7, 12.852], [-7.088, 0.274, 13.827], [-7.076, -2.449, 13.83], [-1.846, 0.316, 14.117], [-4.454, 0.316, 14.112], [-1.845, 3.04, 14.145], [-4.454, 3.04, 14.13], [-0.472, 1.659, 15.402], [-5.83, 1.659, 15.394], [-3.151, -1.05, 15.556], [-1.833, 3.02, 16.921], [-7.082, -2.427, 16.791], [-4.472, 0.314, 16.892], [-4.47, 3.017, 16.898], [-1.832, 0.317, 16.896], [-7.086, 0.3, 16.79], [-5.772, -1.058, 18.24], [-3.153, 1.663, 18.295], [-0.531, 4.397, 18.252], [-1.841, 0.299, 19.671], [-7.085, 0.31, 19.613], [-4.462, 3.022, 19.668], [-4.461, 0.287, 19.668], [-1.841, 3.03, 19.707], [-7.085, -2.409, 19.619], [-5.77, 1.665, 21.032], [-3.149, -1.078, 21.096], [-0.54, 1.68, 21.064]]}, "structure_relaxed_in_r2scan": {"lattice_angstrom": [[0.0, 5.448, 0.0], [-7.864, -2.724, 0.0], [1.286, 0.35, 37.787]], "species": ["Rh", "Rh", "Rh", "Rh", "Rh", "Rh", "P", "P", "P", "Rh", "Rh", "Rh", "Rh", "Rh", "N", "N", "N", "N", "N", "Ga", "Ga", "Ga", "Ga", "Ga", "N", "N", "N", "N", "N", "Al", "Al", "Al", "Al", "Al", "N", "N", "N", "N", "N", "Ga", "Ga", "Ga", "Ga", "Ga", "N", "N", "N", "N", "N", "Al", "Al", "Al", "Al", "Al", "N", "N", "N", "N", "N", "Ga", "Ga", "Ga", "Ga", "Ga", "N", "N", "N", "N", "N", "Al", "Al", "Al", "Al", "Al", "N", "N", "N", "N", "N", "Ga", "Ga", "Ga", "Ga", "Ga", "N", "N", "N", "N", "N", "Al", "Al", "Al", "Al", "Al", "N", "N", "N", "N", "N", "Ga", "Ga", "Ga", "Ga", "Ga", "P", "P", "P", "Rh", "Rh", "Rh", "Rh", "Rh", "Rh", "P", "P", "P", "Rh", "Rh", "Rh", "Rh", "Rh", "Rh", "P", "P", "P", "Rh", "Rh", "Rh", "Rh", "Rh", "Rh", "P", "P", "P"], "cartesian_positions_angstrom": [[-3.154, 0.007, -15.259], [-0.536, 2.681, -15.254], [-0.52, -0.034, -15.259], [-5.784, 0.026, -15.235], [-5.775, 2.758, -15.234], [-3.153, 2.73, -15.102], [-1.828, 4.154, -13.813], [-4.485, 1.306, -13.803], [-7.082, -1.358, -13.781], [-0.986, 2.518, -12.535], [-5.336, 2.924, -12.513], [-3.139, 0.02, -12.518], [-0.227, 5.24, -12.485], [-6.072, 0.206, -12.473], [-1.543, 2.715, -10.515], [-4.749, 2.746, -10.5], [-3.143, -0.007, -10.473], [-0.004, 5.436, -10.443], [-6.279, 0.014, -10.43], [-3.145, 1.835, -9.937], [-1.575, 4.522, -9.853], [-7.857, -0.912, -9.84], [-4.71, -0.906, -9.848], [-6.289, 1.824, -9.825], [-3.146, 1.826, -7.926], [-1.574, 4.537, -7.881], [0.003, 1.814, -7.873], [-4.716, -0.904, -7.874], [-6.291, 1.819, -7.86], [-3.144, 0.012, -7.329], [-1.579, 2.722, -7.322], [-4.71, 2.727, -7.318], [-0.002, 5.446, -7.306], [-6.288, 0.0, -7.306], [-6.291, 0.0, -5.412], [-3.144, 0.006, -5.427], [-4.714, 2.725, -5.42], [-0.002, 0.0, -5.412], [-1.574, 2.724, -5.423], [-7.865, -0.907, -4.762], [-4.715, -0.906, -4.765], [-6.289, 1.818, -4.763], [-1.576, 4.54, -4.765], [-3.144, 1.817, -4.761], [-7.864, -0.908, -2.798], [-4.718, -0.908, -2.798], [-6.291, 1.816, -2.798], [-1.573, 4.54, -2.798], [-3.145, 1.816, -2.798], [-6.291, 0.0, -2.226], [-3.145, 0.0, -2.226], [-4.718, 2.724, -2.226], [0.0, 0.0, -2.226], [-1.573, 2.724, -2.226], [-6.291, 0.0, -0.334], [-3.145, 0.0, -0.334], [-4.718, 2.724, -0.334], [0.0, 0.0, -0.334], [-1.573, 2.724, -0.334], [-7.864, -0.908, 0.334], [-4.718, -0.908, 0.334], [-6.291, 1.816, 0.334], [-1.573, 4.54, 0.334], [-3.145, 1.816, 0.334], [-7.864, -0.908, 2.3], [-4.718, -0.908, 2.3], [-6.291, 1.816, 2.3], [-1.573, 4.54, 2.3], [-3.145, 1.816, 2.3], [-6.291, 0.0, 2.872], [-3.145, 0.0, 2.872], [-4.718, 2.724, 2.872], [0.0, 0.0, 2.872], [-1.573, 2.724, 2.872], [-6.284, -0.009, 4.773], [-3.137, -0.008, 4.78], [-4.71, 2.714, 4.771], [-0.0, -0.008, 4.768], [-1.573, 2.722, 4.774], [-7.864, -0.916, 5.412], [-4.71, -0.921, 5.421], [-6.289, 1.813, 5.411], [-1.564, 4.532, 5.438], [-3.139, 1.808, 5.43], [-4.708, -0.939, 7.396], [-1.552, 4.527, 7.424], [-3.132, 1.796, 7.408], [0.002, 1.806, 7.373], [-6.29, 1.807, 7.373], [-6.291, -0.01, 7.911], [0.028, 0.011, 7.971], [-1.553, 2.701, 7.977], [-4.72, 2.683, 7.958], [-3.14, -0.024, 7.958], [-6.281, -0.011, 9.778], [0.052, 0.057, 9.882], [-4.735, 2.631, 9.87], [-1.551, 2.698, 9.894], [-3.154, -0.044, 9.873], [-6.328, 1.737, 10.573], [0.064, 1.884, 10.646], [-3.137, 1.781, 10.522], [-1.541, 4.555, 10.462], [-4.748, -0.978, 10.438], [-0.894, 4.573, 12.685], [-5.49, -1.136, 12.646], [-3.177, 1.736, 12.905], [-7.129, 0.356, 13.038], [-7.116, -2.368, 13.881], [-1.922, 0.374, 14.232], [-4.587, 0.364, 14.137], [-1.792, 3.084, 14.176], [-4.461, 3.078, 14.216], [-0.504, 1.704, 15.492], [-5.87, 1.719, 15.473], [-3.184, -1.012, 15.62], [-1.86, 3.065, 16.978], [-7.114, -2.379, 16.855], [-4.504, 0.358, 16.947], [-4.504, 3.063, 16.979], [-1.861, 0.356, 16.989], [-7.113, 0.347, 16.855], [-5.804, -1.006, 18.322], [-3.182, 1.705, 18.366], [-0.553, 4.426, 18.335], [-1.864, 0.338, 19.762], [-7.107, 0.36, 19.721], [-4.494, 3.06, 19.764], [-4.486, 0.328, 19.751], [-1.866, 3.066, 19.788], [-7.113, -2.36, 19.698], [-5.799, 1.706, 21.133], [-3.172, -1.029, 21.17], [-0.561, 1.717, 21.154]]}}, {"contact_face": "(111)", "contact_strains_percent": [6.9, 6.9], "area_angstrom2": 60.0, "formula": "Al28Ga35N63P20Rh35", "electron_barrier_eV": 1.91, "hole_barrier_eV": 2.27, "interface_energy_J_per_m2": 1.91, "rough_electron_barrier_at_the_opposite_face_eV": 1.19, "k_mesh": [4, 4, 1], "largest_force_eV_per_angstrom": 0.08, "relaxation_settled": true, "thickest_mixed_layer_angstrom": 0.0, "contact_atoms": 55, "contact_atoms_over_3.6_angstrom_from_the_semiconductors": 36, "structure_from_the_learned_potential": {"lattice_angstrom": [[-1.573, 8.172, 0.0], [-6.291, -5.448, 0.0], [-0.005, 0.906, 36.778]], "species": ["P", "P", "P", "P", "Rh", "Rh", "Rh", "Rh", "Rh", "Rh", "Rh", "Rh", "P", "P", "P", "P", "N", "N", "N", "N", "N", "N", "N", "Ga", "Ga", "Ga", "Ga", "Ga", "Ga", "Ga", "N", "N", "N", "N", "N", "N", "N", "Al", "Al", "Al", "Al", "Al", "Al", "Al", "N", "N", "N", "N", "N", "N", "N", "Ga", "Ga", "Ga", "Ga", "Ga", "Ga", "Ga", "N", "N", "N", "N", "N", "N", "N", "Al", "Al", "Al", "Al", "Al", "Al", "Al", "N", "N", "N", "N", "N", "N", "N", "Ga", "Ga", "Ga", "Ga", "Ga", "Ga", "Ga", "N", "N", "N", "N", "N", "N", "N", "Al", "Al", "Al", "Al", "Al", "Al", "Al", "N", "N", "N", "N", "N", "N", "N", "Ga", "Ga", "Ga", "Ga", "Ga", "Ga", "Ga", "N", "N", "N", "N", "N", "N", "N", "Al", "Al", "Al", "Al", "Al", "Al", "Al", "N", "N", "N", "N", "N", "N", "N", "Ga", "Ga", "Ga", "Ga", "Ga", "Ga", "Ga", "Rh", "P", "P", "P", "P", "Rh", "Rh", "Rh", "Rh", "Rh", "Rh", "Rh", "Rh", "Rh", "Rh", "P", "P", "P", "P", "Rh", "Rh", "Rh", "Rh", "Rh", "Rh", "Rh", "Rh", "P", "P", "P", "P", "Rh", "Rh", "Rh", "Rh", "Rh", "Rh", "Rh", "Rh"], "cartesian_positions_angstrom": [[-3.155, -1.813, -15.159], [-6.313, -4.689, -14.882], [-4.061, 2.377, -14.875], [-6.916, -0.387, -14.874], [-1.581, 2.721, -14.425], [-4.573, 0.254, -14.075], [-5.797, 4.088, -14.069], [-2.205, 6.551, -14.066], [-3.145, -1.813, -12.984], [-0.479, 0.848, -12.615], [-3.745, 2.71, -12.612], [-6.784, -0.838, -12.613], [-2.972, 5.06, -12.268], [-5.139, -2.679, -12.266], [-2.896, 0.343, -12.265], [-1.571, 2.726, -12.092], [-4.667, 2.722, -10.595], [-6.317, -0.046, -10.595], [-0.027, 0.044, -10.596], [-3.104, 5.41, -10.548], [-4.771, -2.741, -10.546], [-3.133, 0.053, -10.545], [-1.573, 2.725, -10.345], [-6.291, 1.816, -10.105], [-4.733, 4.488, -9.902], [-1.521, -0.897, -9.902], [-4.755, -0.87, -9.9], [-1.512, 4.579, -9.75], [-6.288, -3.705, -9.75], [-3.21, 1.848, -9.749], [-6.291, 1.815, -8.005], [-4.725, 4.547, -7.946], [-1.576, -0.918, -7.946], [-4.708, -0.907, -7.945], [-1.574, 4.543, -7.845], [-3.148, 1.813, -7.845], [-6.288, -3.633, -7.845], [-4.752, 2.721, -7.33], [-6.276, 0.03, -7.33], [-7.845, 2.695, -7.33], [-3.159, 5.45, -7.31], [-4.709, -2.714, -7.309], [-3.14, -0.014, -7.309], [-1.573, 2.724, -7.265], [-4.716, -2.719, -5.434], [-6.283, 0.007, -5.444], [-3.144, -0.005, -5.434], [-4.729, 2.73, -5.444], [-0.001, -0.011, -5.444], [-1.574, 2.725, -5.403], [-3.153, 5.45, -5.434], [-6.287, -3.639, -4.755], [-1.569, 4.549, -4.755], [-4.719, -0.906, -4.75], [-6.292, 1.817, -4.752], [-1.572, -0.908, -4.75], [-3.155, 1.817, -4.755], [-4.72, 4.54, -4.75], [-6.291, -3.632, -2.798], [-1.573, 4.54, -2.798], [-4.718, -0.908, -2.798], [-6.291, 1.816, -2.798], [-1.573, -0.908, -2.798], [-3.145, 1.816, -2.798], [-4.718, 4.54, -2.798], [-4.718, -2.724, -2.226], [-6.291, 0.0, -2.226], [-3.145, 0.0, -2.226], [-4.718, 2.724, -2.226], [0.0, 0.0, -2.226], [-1.573, 2.724, -2.226], [-3.145, 5.448, -2.226], [-4.718, -2.724, -0.334], [-6.291, 0.0, -0.334], [-3.145, 0.0, -0.334], [-4.718, 2.724, -0.334], [0.0, 0.0, -0.334], [-1.573, 2.724, -0.334], [-3.145, 5.448, -0.334], [-6.291, -3.632, 0.334], [-1.573, 4.54, 0.334], [-4.718, -0.908, 0.334], [-6.291, 1.816, 0.334], [-1.573, -0.908, 0.334], [-3.145, 1.816, 0.334], [-4.718, 4.54, 0.334], [-6.291, -3.632, 2.3], [-1.573, 4.54, 2.3], [-4.718, -0.908, 2.3], [-6.291, 1.816, 2.3], [-1.573, -0.908, 2.3], [-3.145, 1.816, 2.3], [-4.718, 4.54, 2.3], [-4.718, -2.724, 2.872], [-6.291, 0.0, 2.872], [-3.145, 0.0, 2.872], [-4.718, 2.724, 2.872], [0.0, 0.0, 2.872], [-1.573, 2.724, 2.872], [-3.145, 5.448, 2.872], [-4.727, -2.721, 4.769], [-6.287, 0.004, 4.769], [-3.152, 0.003, 4.768], [-4.719, 2.719, 4.768], [0.005, 0.006, 4.769], [-1.572, 2.717, 4.769], [-3.146, 5.449, 4.778], [-6.292, -3.631, 5.443], [-1.561, 4.532, 5.411], [-4.719, -0.908, 5.433], [-6.292, 1.818, 5.433], [-1.572, -0.892, 5.411], [-3.145, 1.818, 5.433], [-4.733, 4.535, 5.411], [-4.719, -0.909, 7.407], [-3.144, 1.815, 7.407], [-6.291, 1.819, 7.407], [-6.291, -3.632, 7.43], [-4.74, 4.531, 7.377], [-1.569, -0.884, 7.378], [-1.554, 4.526, 7.378], [-3.145, 5.449, 7.824], [-6.287, 0.008, 7.968], [-3.153, -0.0, 7.969], [-4.714, 2.718, 7.968], [-4.72, -2.717, 7.981], [-1.578, 2.719, 7.981], [-7.857, 2.723, 7.982], [-3.148, 5.449, 9.673], [-6.303, 0.035, 9.873], [-3.169, -0.026, 9.875], [-4.685, 2.719, 9.874], [-4.714, -2.723, 9.916], [-7.868, 2.72, 9.916], [-1.578, 2.729, 9.916], [-1.614, 4.582, 10.436], [-4.664, 4.556, 10.441], [-1.59, -0.962, 10.443], [-6.292, -3.631, 10.566], [-4.766, -0.893, 10.637], [-6.257, 1.852, 10.637], [-3.135, 1.769, 10.637], [-3.145, 5.449, 12.484], [-3.911, 3.364, 12.965], [-7.247, 0.376, 12.966], [-2.994, -1.024, 12.98], [-6.296, -3.632, 13.015], [-5.23, -0.737, 13.131], [-3.049, 1.285, 13.135], [-5.883, 2.166, 13.137], [-0.763, -0.349, 13.671], [-1.498, 3.558, 13.672], [-4.039, -3.212, 13.671], [-7.034, 0.439, 15.222], [-3.957, 3.154, 15.224], [-3.163, -0.868, 15.235], [-6.3, -3.631, 15.277], [-4.729, 0.918, 15.85], [-1.564, 3.628, 15.947], [-3.949, -3.196, 15.941], [-0.78, -0.427, 15.942], [-3.138, 5.453, 16.633], [-6.306, 2.717, 16.61], [-2.368, 1.379, 16.63], [-5.498, -1.38, 16.632], [-4.76, 0.922, 18.144], [-1.573, 3.634, 18.209], [-3.925, -3.229, 18.189], [-0.762, -0.417, 18.192], [-5.54, -1.338, 18.886], [-2.36, 1.389, 18.886], [-6.285, 2.713, 18.885], [-3.137, 5.421, 18.886], [-3.921, 3.125, 19.635], [-7.126, 0.468, 19.634], [-3.158, -0.91, 19.421], [-6.26, -3.593, 19.636], [-5.445, -1.208, 21.144], [-2.26, 1.215, 21.142], [-6.294, 2.727, 21.178], [-3.326, 5.433, 21.141]]}, "structure_relaxed_in_r2scan": {"lattice_angstrom": [[-1.573, 8.172, 0.0], [-6.291, -5.448, 0.0], [0.009, 0.925, 36.785]], "species": ["P", "P", "P", "P", "Rh", "Rh", "Rh", "Rh", "Rh", "Rh", "Rh", "Rh", "P", "P", "P", "P", "N", "N", "N", "N", "N", "N", "N", "Ga", "Ga", "Ga", "Ga", "Ga", "Ga", "Ga", "N", "N", "N", "N", "N", "N", "N", "Al", "Al", "Al", "Al", "Al", "Al", "Al", "N", "N", "N", "N", "N", "N", "N", "Ga", "Ga", "Ga", "Ga", "Ga", "Ga", "Ga", "N", "N", "N", "N", "N", "N", "N", "Al", "Al", "Al", "Al", "Al", "Al", "Al", "N", "N", "N", "N", "N", "N", "N", "Ga", "Ga", "Ga", "Ga", "Ga", "Ga", "Ga", "N", "N", "N", "N", "N", "N", "N", "Al", "Al", "Al", "Al", "Al", "Al", "Al", "N", "N", "N", "N", "N", "N", "N", "Ga", "Ga", "Ga", "Ga", "Ga", "Ga", "Ga", "N", "N", "N", "N", "N", "N", "N", "Al", "Al", "Al", "Al", "Al", "Al", "Al", "N", "N", "N", "N", "N", "N", "N", "Ga", "Ga", "Ga", "Ga", "Ga", "Ga", "Ga", "Rh", "P", "P", "P", "P", "Rh", "Rh", "Rh", "Rh", "Rh", "Rh", "Rh", "Rh", "Rh", "Rh", "P", "P", "P", "P", "Rh", "Rh", "Rh", "Rh", "Rh", "Rh", "Rh", "Rh", "P", "P", "P", "P", "Rh", "Rh", "Rh", "Rh", "Rh", "Rh", "Rh", "Rh"], "cartesian_positions_angstrom": [[-3.178, -1.787, -15.155], [-6.32, -4.703, -14.875], [-4.058, 2.384, -14.864], [-6.893, -0.377, -14.86], [-1.591, 2.719, -14.39], [-4.568, 0.266, -14.042], [-5.828, 4.084, -14.018], [-2.176, 6.548, -14.023], [-3.125, -1.82, -12.974], [-0.496, 0.851, -12.596], [-3.746, 2.715, -12.592], [-6.78, -0.853, -12.599], [-2.934, 5.074, -12.274], [-5.133, -2.706, -12.273], [-2.922, 0.356, -12.273], [-1.579, 2.728, -12.076], [-4.667, 2.724, -10.565], [-6.316, -0.044, -10.564], [-0.027, 0.046, -10.568], [-3.102, 5.407, -10.535], [-4.774, -2.738, -10.534], [-3.132, 0.056, -10.535], [-1.575, 2.725, -10.325], [-6.292, 1.817, -10.112], [-4.733, 4.495, -9.912], [-1.525, -0.899, -9.912], [-4.751, -0.871, -9.909], [-1.512, 4.578, -9.745], [-6.289, -3.7, -9.749], [-3.208, 1.848, -9.746], [-6.291, 1.816, -7.975], [-4.724, 4.549, -7.936], [-1.577, -0.918, -7.936], [-4.707, -0.907, -7.934], [-1.574, 4.543, -7.828], [-3.147, 1.813, -7.829], [-6.288, -3.632, -7.831], [-4.752, 2.724, -7.334], [-6.274, 0.029, -7.333], [-7.847, 2.696, -7.334], [-3.16, 5.45, -7.312], [-4.709, -2.713, -7.312], [-3.14, -0.014, -7.311], [-1.573, 2.724, -7.265], [-4.714, -2.72, -5.426], [-6.28, 0.005, -5.435], [-3.143, -0.006, -5.425], [-4.727, 2.73, -5.435], [-0.001, -0.011, -5.436], [-1.573, 2.724, -5.393], [-3.152, 5.449, -5.425], [-6.286, -3.64, -4.759], [-1.568, 4.548, -4.759], [-4.718, -0.907, -4.754], [-6.291, 1.816, -4.757], [-1.572, -0.909, -4.754], [-3.155, 1.816, -4.759], [-4.719, 4.54, -4.754], [-6.291, -3.632, -2.798], [-1.573, 4.54, -2.798], [-4.718, -0.908, -2.798], [-6.291, 1.816, -2.798], [-1.573, -0.908, -2.798], [-3.145, 1.816, -2.798], [-4.718, 4.54, -2.798], [-4.718, -2.724, -2.226], [-6.291, 0.0, -2.226], [-3.145, 0.0, -2.226], [-4.718, 2.724, -2.226], [0.0, 0.0, -2.226], [-1.573, 2.724, -2.226], [-3.145, 5.448, -2.226], [-4.718, -2.724, -0.334], [-6.291, 0.0, -0.334], [-3.145, 0.0, -0.334], [-4.718, 2.724, -0.334], [0.0, 0.0, -0.334], [-1.573, 2.724, -0.334], [-3.145, 5.448, -0.334], [-6.291, -3.632, 0.334], [-1.573, 4.54, 0.334], [-4.718, -0.908, 0.334], [-6.291, 1.816, 0.334], [-1.573, -0.908, 0.334], [-3.145, 1.816, 0.334], [-4.718, 4.54, 0.334], [-6.291, -3.632, 2.3], [-1.573, 4.54, 2.3], [-4.718, -0.908, 2.3], [-6.291, 1.816, 2.3], [-1.573, -0.908, 2.3], [-3.145, 1.816, 2.3], [-4.718, 4.54, 2.3], [-4.718, -2.724, 2.872], [-6.291, 0.0, 2.872], [-3.145, 0.0, 2.872], [-4.718, 2.724, 2.872], [0.0, 0.0, 2.872], [-1.573, 2.724, 2.872], [-3.145, 5.448, 2.872], [-4.728, -2.722, 4.762], [-6.287, 0.002, 4.761], [-3.151, 0.001, 4.761], [-4.718, 2.717, 4.761], [0.007, 0.005, 4.762], [-1.571, 2.713, 4.762], [-3.146, 5.446, 4.77], [-6.292, -3.634, 5.447], [-1.56, 4.528, 5.412], [-4.719, -0.91, 5.435], [-6.291, 1.815, 5.435], [-1.57, -0.893, 5.413], [-3.146, 1.814, 5.435], [-4.735, 4.533, 5.413], [-4.723, -0.911, 7.397], [-3.145, 1.81, 7.397], [-6.29, 1.816, 7.397], [-6.292, -3.635, 7.418], [-4.742, 4.531, 7.366], [-1.568, -0.888, 7.366], [-1.557, 4.521, 7.366], [-3.146, 5.445, 7.827], [-6.292, 0.005, 7.977], [-3.152, -0.007, 7.977], [-4.712, 2.717, 7.977], [-4.724, -2.718, 7.993], [-1.58, 2.714, 7.993], [-7.856, 2.719, 7.994], [-3.147, 5.442, 9.664], [-6.314, 0.03, 9.87], [-3.163, -0.04, 9.87], [-4.679, 2.722, 9.871], [-4.72, -2.721, 9.911], [-7.86, 2.713, 9.912], [-1.582, 2.719, 9.91], [-1.616, 4.567, 10.448], [-4.674, 4.557, 10.444], [-1.58, -0.967, 10.449], [-6.294, -3.636, 10.586], [-4.77, -0.888, 10.648], [-6.246, 1.846, 10.65], [-3.139, 1.755, 10.651], [-3.161, 5.432, 12.45], [-3.906, 3.39, 13.054], [-7.307, 0.357, 13.046], [-2.982, -1.076, 13.06], [-6.312, -3.658, 12.976], [-5.195, -0.649, 13.099], [-3.129, 1.274, 13.1], [-5.846, 2.091, 13.102], [-0.781, -0.381, 13.695], [-1.504, 3.559, 13.687], [-4.047, -3.218, 13.686], [-7.035, 0.422, 15.28], [-3.952, 3.17, 15.289], [-3.177, -0.886, 15.295], [-6.31, -3.639, 15.263], [-4.727, 0.922, 15.916], [-1.557, 3.602, 15.982], [-3.971, -3.208, 15.981], [-0.78, -0.428, 15.988], [-3.132, 5.485, 16.686], [-6.316, 2.731, 16.646], [-2.363, 1.378, 16.671], [-5.505, -1.418, 16.684], [-4.789, 0.913, 18.177], [-1.584, 3.645, 18.233], [-3.889, -3.239, 18.219], [-0.756, -0.377, 18.224], [-5.545, -1.332, 18.92], [-2.363, 1.401, 18.911], [-6.286, 2.723, 18.921], [-3.131, 5.428, 18.928], [-3.91, 3.107, 19.671], [-7.164, 0.493, 19.676], [-3.15, -0.896, 19.446], [-6.224, -3.545, 19.661], [-5.44, -1.158, 21.159], [-2.218, 1.22, 21.148], [-6.275, 2.751, 21.201], [-3.371, 5.44, 21.169]]}}, {"contact_face": "(111)", "contact_strains_percent": [6.9, 6.9], "area_angstrom2": 60.0, "formula": "Al28Ga36N63P20Rh35", "electron_barrier_eV": 2.14, "hole_barrier_eV": 2.04, "interface_energy_J_per_m2": 1.89, "rough_electron_barrier_at_the_opposite_face_eV": 1.45, "k_mesh": [4, 4, 1], "largest_force_eV_per_angstrom": 0.102, "relaxation_settled": true, "thickest_mixed_layer_angstrom": 0.3, "contact_atoms": 55, "contact_atoms_over_3.6_angstrom_from_the_semiconductors": 30, "structure_from_the_learned_potential": {"lattice_angstrom": [[-1.573, 8.172, 0.0], [-6.291, -5.448, 0.0], [-2.322, -3.513, 36.98]], "species": ["P", "P", "P", "P", "Rh", "Rh", "Rh", "Rh", "Rh", "Rh", "Rh", "P", "Ga", "Rh", "P", "P", "P", "N", "N", "N", "N", "N", "N", "N", "Ga", "Ga", "Ga", "Ga", "Ga", "Ga", "Ga", "N", "N", "N", "N", "N", "N", "N", "Al", "Al", "Al", "Al", "Al", "Al", "Al", "N", "N", "N", "N", "N", "N", "N", "Ga", "Ga", "Ga", "Ga", "Ga", "Ga", "Ga", "N", "N", "N", "N", "N", "N", "N", "Al", "Al", "Al", "Al", "Al", "Al", "Al", "N", "N", "N", "N", "N", "N", "N", "Ga", "Ga", "Ga", "Ga", "Ga", "Ga", "Ga", "N", "N", "N", "N", "N", "N", "N", "Al", "Al", "Al", "Al", "Al", "Al", "Al", "N", "N", "N", "N", "N", "N", "N", "Ga", "Ga", "Ga", "Ga", "Ga", "Ga", "Ga", "N", "N", "N", "N", "N", "N", "N", "Al", "Al", "Al", "Al", "Al", "Al", "Al", "N", "N", "N", "N", "N", "N", "N", "Ga", "Ga", "Ga", "Ga", "Ga", "Ga", "Ga", "Rh", "P", "P", "P", "P", "Rh", "Rh", "Rh", "Rh", "Rh", "Rh", "Rh", "Rh", "Rh", "Rh", "P", "P", "P", "P", "Rh", "Rh", "Rh", "Rh", "Rh", "Rh", "Rh", "Rh", "P", "P", "P", "P", "Rh", "Rh", "Rh", "Rh", "Rh", "Rh", "Rh", "Rh"], "cartesian_positions_angstrom": [[-4.776, -4.014, -15.436], [-3.284, 6.764, -15.09], [-5.493, -0.067, -15.089], [-2.379, 2.587, -15.07], [-1.668, 5.065, -14.824], [-3.966, -1.918, -14.502], [-4.338, 1.723, -14.0], [-1.223, 0.621, -14.003], [-6.228, 3.728, -13.253], [-2.069, 3.142, -12.757], [-5.76, -0.61, -12.779], [-1.611, 5.617, -12.738], [-3.188, 0.052, -12.488], [-3.87, 5.253, -12.511], [-1.535, 7.928, -12.321], [-4.319, 3.052, -12.192], [-4.595, -2.488, -12.159], [-1.595, 8.131, -10.609], [-1.604, 2.735, -10.595], [-6.252, -0.038, -10.566], [-4.662, 2.733, -10.538], [-3.131, 0.018, -10.519], [-4.722, -2.702, -10.431], [-3.196, 5.445, -10.424], [-6.364, -3.605, -9.927], [-1.565, 4.528, -9.913], [-6.264, 1.752, -9.927], [-1.614, -0.936, -9.842], [-3.068, 1.809, -9.829], [-4.71, -0.841, -9.802], [-4.713, 4.55, -9.751], [-6.298, -3.64, -7.957], [-6.285, 1.821, -7.965], [-1.569, 4.542, -7.92], [-1.569, -0.901, -7.9], [-3.148, 1.814, -7.894], [-4.708, -0.905, -7.872], [-4.732, 4.527, -7.846], [-1.57, 2.733, -7.323], [0.006, 0.003, -7.334], [-6.299, 0.001, -7.323], [-3.132, 5.446, -7.308], [-4.737, -2.726, -7.303], [-4.723, 2.709, -7.298], [-3.138, 0.002, -7.288], [-4.729, -2.724, -5.428], [-6.293, 0.007, -5.44], [-3.142, 0.001, -5.418], [-4.722, 2.717, -5.426], [0.006, 0.002, -5.45], [-1.572, 2.725, -5.44], [-3.145, 5.449, -5.428], [-6.296, -3.634, -4.751], [-1.571, 4.541, -4.754], [-4.722, -0.905, -4.753], [-6.295, 1.816, -4.749], [-1.566, -0.907, -4.753], [-3.143, 1.818, -4.75], [-4.722, 4.541, -4.755], [-6.291, -3.632, -2.798], [-1.573, 4.54, -2.798], [-4.718, -0.908, -2.798], [-6.291, 1.816, -2.798], [-1.573, -0.908, -2.798], [-3.145, 1.816, -2.798], [-4.718, 4.54, -2.798], [-4.718, -2.724, -2.226], [-6.291, 0.0, -2.226], [-3.145, 0.0, -2.226], [-4.718, 2.724, -2.226], [0.0, 0.0, -2.226], [-1.573, 2.724, -2.226], [-3.145, 5.448, -2.226], [-4.718, -2.724, -0.334], [-6.291, 0.0, -0.334], [-3.145, 0.0, -0.334], [-4.718, 2.724, -0.334], [0.0, 0.0, -0.334], [-1.573, 2.724, -0.334], [-3.145, 5.448, -0.334], [-6.291, -3.632, 0.334], [-1.573, 4.54, 0.334], [-4.718, -0.908, 0.334], [-6.291, 1.816, 0.334], [-1.573, -0.908, 0.334], [-3.145, 1.816, 0.334], [-4.718, 4.54, 0.334], [-6.291, -3.632, 2.3], [-1.573, 4.54, 2.3], [-4.718, -0.908, 2.3], [-6.291, 1.816, 2.3], [-1.573, -0.908, 2.3], [-3.145, 1.816, 2.3], [-4.718, 4.54, 2.3], [-4.718, -2.724, 2.872], [-6.291, 0.0, 2.872], [-3.145, 0.0, 2.872], [-4.718, 2.724, 2.872], [0.0, 0.0, 2.872], [-1.573, 2.724, 2.872], [-3.145, 5.448, 2.872], [-4.717, -2.719, 4.769], [-6.29, -0.003, 4.77], [-3.151, 0.001, 4.769], [-4.722, 2.724, 4.772], [-0.001, 0.001, 4.765], [-1.572, 2.723, 4.772], [-3.146, 5.452, 4.773], [-6.283, -3.634, 5.424], [-1.572, 4.541, 5.424], [-4.719, -0.907, 5.437], [-6.298, 1.812, 5.424], [-1.575, -0.898, 5.424], [-3.147, 1.816, 5.424], [-4.72, 4.542, 5.424], [-6.271, -3.637, 7.391], [-6.305, 1.802, 7.39], [-1.577, -0.888, 7.39], [-3.145, 1.817, 7.398], [-4.717, 4.54, 7.398], [-1.574, 4.54, 7.398], [-4.718, -0.907, 7.42], [-1.552, 2.714, 7.93], [-4.737, 2.712, 7.93], [-3.146, 5.472, 7.93], [-4.712, -2.726, 7.975], [-6.296, -0.003, 7.974], [-3.146, 0.007, 7.974], [-6.291, -5.447, 7.976], [-1.512, 2.696, 9.822], [-4.776, 2.686, 9.822], [-3.152, 5.518, 9.822], [-0.002, 0.002, 9.874], [-4.676, -2.724, 9.9], [-6.314, -0.036, 9.898], [-3.168, 0.039, 9.899], [-1.63, 4.51, 10.457], [-3.147, 1.882, 10.46], [-4.663, 4.508, 10.46], [-4.72, -0.906, 10.547], [-6.34, 1.78, 10.609], [-6.236, -3.653, 10.612], [-1.583, -0.846, 10.611], [-3.144, 3.64, 12.512], [-5.344, 3.276, 12.939], [-2.356, 5.721, 12.948], [-1.735, 1.913, 12.944], [-4.718, -0.903, 12.99], [-5.794, -3.814, 13.125], [-6.697, 1.477, 13.116], [-1.663, -0.382, 13.119], [-3.236, -2.629, 13.642], [-3.964, 1.248, 13.628], [-6.955, -1.328, 13.643], [-5.53, 3.186, 15.197], [-2.327, 5.927, 15.202], [-1.584, 1.775, 15.198], [-4.711, -0.885, 15.256], [-0.781, 4.1, 15.917], [-3.941, 1.359, 15.907], [0.004, 0.012, 15.833], [-3.162, -2.71, 15.915], [-2.346, -0.478, 16.607], [-5.522, -3.159, 16.55], [-3.146, 3.638, 16.634], [-6.288, 0.92, 16.614], [-0.767, 4.063, 18.17], [-3.925, 1.341, 18.164], [0.034, 0.07, 18.122], [-3.209, -2.741, 18.167], [-5.515, -3.175, 18.808], [-2.398, -0.418, 18.855], [-6.251, 0.913, 18.87], [-3.151, 3.612, 18.903], [-2.374, 5.95, 19.36], [-5.436, 3.125, 19.628], [-1.613, 1.814, 19.613], [-4.733, -0.901, 19.615], [-5.493, -3.224, 21.042], [-2.42, -0.515, 21.125], [-6.398, 0.782, 21.128], [-2.97, 3.847, 21.166]]}, "structure_relaxed_in_r2scan": {"lattice_angstrom": [[-1.573, 8.172, 0.0], [-6.291, -5.448, 0.0], [-2.396, -3.508, 37.029]], "species": ["P", "P", "P", "P", "Rh", "Rh", "Rh", "Rh", "Rh", "Rh", "Rh", "P", "Ga", "Rh", "P", "P", "P", "N", "N", "N", "N", "N", "N", "N", "Ga", "Ga", "Ga", "Ga", "Ga", "Ga", "Ga", "N", "N", "N", "N", "N", "N", "N", "Al", "Al", "Al", "Al", "Al", "Al", "Al", "N", "N", "N", "N", "N", "N", "N", "Ga", "Ga", "Ga", "Ga", "Ga", "Ga", "Ga", "N", "N", "N", "N", "N", "N", "N", "Al", "Al", "Al", "Al", "Al", "Al", "Al", "N", "N", "N", "N", "N", "N", "N", "Ga", "Ga", "Ga", "Ga", "Ga", "Ga", "Ga", "N", "N", "N", "N", "N", "N", "N", "Al", "Al", "Al", "Al", "Al", "Al", "Al", "N", "N", "N", "N", "N", "N", "N", "Ga", "Ga", "Ga", "Ga", "Ga", "Ga", "Ga", "N", "N", "N", "N", "N", "N", "N", "Al", "Al", "Al", "Al", "Al", "Al", "Al", "N", "N", "N", "N", "N", "N", "N", "Ga", "Ga", "Ga", "Ga", "Ga", "Ga", "Ga", "Rh", "P", "P", "P", "P", "Rh", "Rh", "Rh", "Rh", "Rh", "Rh", "Rh", "Rh", "Rh", "Rh", "P", "P", "P", "P", "Rh", "Rh", "Rh", "Rh", "Rh", "Rh", "Rh", "Rh", "P", "P", "P", "P", "Rh", "Rh", "Rh", "Rh", "Rh", "Rh", "Rh", "Rh"], "cartesian_positions_angstrom": [[-4.607, -4.053, -15.472], [-3.245, 6.648, -15.165], [-5.39, -0.111, -15.121], [-2.249, 2.531, -15.056], [-1.49, 5.029, -14.813], [-3.933, -1.967, -14.521], [-4.232, 1.713, -14.046], [-1.354, 0.486, -13.953], [-6.253, 3.74, -13.26], [-2.067, 3.138, -12.772], [-5.719, -0.626, -12.785], [-1.599, 5.592, -12.737], [-3.244, 0.033, -12.443], [-3.893, 5.284, -12.478], [-1.551, 7.926, -12.324], [-4.338, 3.066, -12.248], [-4.578, -2.476, -12.162], [-1.603, 8.126, -10.584], [-1.6, 2.744, -10.553], [-6.257, -0.028, -10.536], [-4.662, 2.748, -10.556], [-3.145, 0.024, -10.476], [-4.73, -2.69, -10.427], [-3.199, 5.448, -10.38], [-6.364, -3.61, -9.938], [-1.568, 4.536, -9.911], [-6.262, 1.767, -9.944], [-1.619, -0.93, -9.832], [-3.08, 1.826, -9.839], [-4.724, -0.841, -9.792], [-4.722, 4.552, -9.763], [-6.3, -3.638, -7.943], [-6.288, 1.825, -7.955], [-1.572, 4.545, -7.895], [-1.573, -0.895, -7.873], [-3.156, 1.821, -7.879], [-4.713, -0.904, -7.849], [-4.741, 4.527, -7.837], [-1.573, 2.734, -7.332], [0.005, 0.007, -7.336], [-6.303, 0.007, -7.328], [-3.139, 5.447, -7.32], [-4.742, -2.727, -7.306], [-4.728, 2.712, -7.302], [-3.142, 0.008, -7.292], [-4.73, -2.723, -5.417], [-6.295, 0.01, -5.43], [-3.144, 0.002, -5.407], [-4.723, 2.718, -5.415], [0.005, 0.002, -5.437], [-1.572, 2.724, -5.432], [-3.148, 5.448, -5.423], [-6.297, -3.634, -4.757], [-1.574, 4.541, -4.764], [-4.724, -0.904, -4.76], [-6.295, 1.817, -4.753], [-1.568, -0.908, -4.761], [-3.144, 1.819, -4.756], [-4.723, 4.542, -4.762], [-6.291, -3.632, -2.798], [-1.573, 4.54, -2.798], [-4.718, -0.908, -2.798], [-6.291, 1.816, -2.798], [-1.573, -0.908, -2.798], [-3.145, 1.816, -2.798], [-4.718, 4.54, -2.798], [-4.718, -2.724, -2.226], [-6.291, 0.0, -2.226], [-3.145, 0.0, -2.226], [-4.718, 2.724, -2.226], [0.0, 0.0, -2.226], [-1.573, 2.724, -2.226], [-3.145, 5.448, -2.226], [-4.718, -2.724, -0.334], [-6.291, 0.0, -0.334], [-3.145, 0.0, -0.334], [-4.718, 2.724, -0.334], [0.0, 0.0, -0.334], [-1.573, 2.724, -0.334], [-3.145, 5.448, -0.334], [-6.291, -3.632, 0.334], [-1.573, 4.54, 0.334], [-4.718, -0.908, 0.334], [-6.291, 1.816, 0.334], [-1.573, -0.908, 0.334], [-3.145, 1.816, 0.334], [-4.718, 4.54, 0.334], [-6.291, -3.632, 2.3], [-1.573, 4.54, 2.3], [-4.718, -0.908, 2.3], [-6.291, 1.816, 2.3], [-1.573, -0.908, 2.3], [-3.145, 1.816, 2.3], [-4.718, 4.54, 2.3], [-4.718, -2.724, 2.872], [-6.291, 0.0, 2.872], [-3.145, 0.0, 2.872], [-4.718, 2.724, 2.872], [0.0, 0.0, 2.872], [-1.573, 2.724, 2.872], [-3.145, 5.448, 2.872], [-4.715, -2.718, 4.759], [-6.29, -0.004, 4.759], [-3.152, 0.004, 4.759], [-4.721, 2.726, 4.762], [-0.001, 0.002, 4.756], [-1.572, 2.724, 4.762], [-3.146, 5.451, 4.762], [-6.284, -3.631, 5.425], [-1.573, 4.542, 5.43], [-4.719, -0.906, 5.44], [-6.296, 1.811, 5.425], [-1.577, -0.898, 5.424], [-3.147, 1.817, 5.43], [-4.72, 4.543, 5.43], [-6.274, -3.629, 7.374], [-6.303, 1.804, 7.373], [-1.583, -0.887, 7.372], [-3.148, 1.822, 7.387], [-4.719, 4.543, 7.388], [-1.577, 4.543, 7.387], [-4.72, -0.904, 7.401], [-1.555, 2.716, 7.946], [-4.74, 2.716, 7.948], [-3.148, 5.476, 7.944], [-4.714, -2.721, 7.987], [-6.297, -0.0, 7.986], [-3.15, 0.011, 7.986], [-6.293, -5.444, 7.969], [-1.515, 2.69, 9.827], [-4.785, 2.696, 9.83], [-3.147, 5.528, 9.824], [-0.002, 0.005, 9.836], [-4.675, -2.718, 9.89], [-6.318, -0.034, 9.888], [-3.172, 0.048, 9.887], [-1.625, 4.509, 10.475], [-3.157, 1.884, 10.484], [-4.664, 4.523, 10.48], [-4.722, -0.901, 10.564], [-6.359, 1.782, 10.62], [-6.228, -3.664, 10.616], [-1.579, -0.824, 10.615], [-3.136, 3.664, 12.46], [-5.292, 3.297, 13.038], [-2.366, 5.705, 13.02], [-1.75, 1.977, 13.042], [-4.703, -0.877, 12.942], [-5.82, -3.88, 13.066], [-6.738, 1.545, 13.073], [-1.598, -0.361, 13.065], [-3.231, -2.627, 13.665], [-3.951, 1.287, 13.632], [-6.952, -1.324, 13.658], [-5.516, 3.188, 15.267], [-2.333, 5.905, 15.252], [-1.576, 1.784, 15.27], [-4.7, -0.856, 15.242], [-0.773, 4.113, 15.955], [-3.937, 1.356, 15.938], [0.0, -0.006, 15.902], [-3.137, -2.689, 15.959], [-2.338, -0.491, 16.654], [-5.49, -3.122, 16.564], [-3.147, 3.627, 16.696], [-6.303, 0.908, 16.659], [-0.763, 4.027, 18.2], [-3.944, 1.286, 18.171], [0.041, 0.116, 18.163], [-3.196, -2.736, 18.204], [-5.491, -3.149, 18.809], [-2.425, -0.454, 18.897], [-6.224, 0.87, 18.898], [-3.132, 3.6, 18.945], [-2.333, 5.946, 19.382], [-5.391, 3.107, 19.625], [-1.699, 1.784, 19.653], [-4.748, -0.929, 19.687], [-5.55, -3.304, 21.011], [-2.418, -0.634, 21.154], [-6.342, 0.826, 21.157], [-3.019, 3.875, 21.206]]}}, {"contact_face": "(111)", "contact_strains_percent": [-6.7, -6.7], "area_angstrom2": 34.3, "formula": "Al16Ga20N36P12Rh21", "electron_barrier_eV": 1.89, "hole_barrier_eV": 2.3, "interface_energy_J_per_m2": 1.96, "rough_electron_barrier_at_the_opposite_face_eV": 2.55, "k_mesh": [6, 6, 1], "largest_force_eV_per_angstrom": 0.049, "relaxation_settled": true, "thickest_mixed_layer_angstrom": 0.0, "contact_atoms": 33, "contact_atoms_over_3.6_angstrom_from_the_semiconductors": 24, "structure_from_the_learned_potential": {"lattice_angstrom": [[6.291, 0.0, 0.0], [-3.145, 5.448, 0.0], [2.082, 0.013, 36.986]], "species": ["Rh", "Rh", "Rh", "P", "P", "Rh", "Rh", "Rh", "P", "N", "N", "N", "N", "Ga", "Ga", "Ga", "Ga", "N", "N", "N", "N", "Al", "Al", "Al", "Al", "N", "N", "N", "N", "Ga", "Ga", "Ga", "Ga", "N", "N", "N", "N", "Al", "Al", "Al", "Al", "N", "N", "N", "N", "Ga", "Ga", "Ga", "Ga", "N", "N", "N", "N", "Al", "Al", "Al", "Al", "N", "N", "N", "N", "Ga", "Ga", "Ga", "Ga", "N", "N", "N", "N", "Al", "Al", "Al", "Al", "N", "N", "N", "N", "Ga", "Ga", "Ga", "Ga", "P", "P", "P", "Rh", "Rh", "Rh", "Rh", "Rh", "Rh", "P", "P", "P", "Rh", "Rh", "Rh", "Rh", "Rh", "Rh", "P", "P", "P", "Rh", "Rh", "Rh"], "cartesian_positions_angstrom": [[-0.912, 3.864, -14.402], [2.216, 1.604, -14.413], [1.856, 5.439, -14.404], [-0.001, 1.824, -13.73], [3.155, 3.634, -13.717], [0.83, 0.014, -12.57], [1.161, 3.436, -12.568], [4.306, 1.994, -12.58], [0.001, 5.442, -12.204], [0.088, 0.005, -10.519], [4.678, 2.642, -10.523], [1.525, 2.797, -10.515], [-0.001, 5.445, -10.457], [-0.001, 1.816, -9.891], [-1.583, 4.447, -9.851], [3.073, 1.866, -9.85], [1.655, 4.578, -9.847], [-0.0, 1.815, -7.898], [-1.563, 4.52, -7.889], [3.124, 1.815, -7.889], [1.584, 4.557, -7.887], [4.716, 2.707, -7.318], [1.56, 2.732, -7.319], [0.015, 0.006, -7.318], [-0.0, 5.447, -7.32], [0.005, 0.001, -5.425], [-1.576, 2.719, -5.425], [3.144, 0.0, -5.428], [1.568, 2.729, -5.425], [1.574, 4.544, -4.76], [3.14, 1.816, -4.76], [-1.572, 4.536, -4.76], [-0.001, 1.816, -4.758], [1.573, 4.54, -2.798], [3.145, 1.816, -2.798], [-1.573, 4.54, -2.798], [0.0, 1.816, -2.798], [0.0, 0.0, -2.226], [-1.573, 2.724, -2.226], [3.145, 0.0, -2.226], [1.573, 2.724, -2.226], [0.0, 0.0, -0.334], [-1.573, 2.724, -0.334], [3.145, 0.0, -0.334], [1.573, 2.724, -0.334], [1.573, 4.54, 0.334], [3.145, 1.816, 0.334], [-1.573, 4.54, 0.334], [0.0, 1.816, 0.334], [1.573, 4.54, 2.3], [3.145, 1.816, 2.3], [-1.573, 4.54, 2.3], [0.0, 1.816, 2.3], [0.0, 0.0, 2.872], [-1.573, 2.724, 2.872], [3.145, 0.0, 2.872], [1.573, 2.724, 2.872], [0.004, 0.0, 4.771], [-1.577, 2.721, 4.772], [3.144, 0.001, 4.775], [1.57, 2.73, 4.772], [1.577, 4.546, 5.426], [3.138, 1.818, 5.426], [-1.572, 4.535, 5.426], [-0.001, 1.817, 5.422], [0.0, 1.816, 7.391], [-1.565, 4.521, 7.403], [3.126, 1.819, 7.403], [1.586, 4.557, 7.402], [3.145, 0.0, 7.943], [1.553, 2.742, 7.958], [0.025, 0.01, 7.96], [4.714, 2.698, 7.959], [3.144, 0.0, 9.85], [1.512, 2.792, 9.865], [0.085, 0.02, 9.871], [4.691, 2.641, 9.868], [1.613, 4.611, 10.487], [3.063, 1.818, 10.482], [-1.534, 4.469, 10.487], [0.001, 1.818, 10.665], [1.998, 5.372, 12.788], [2.217, 1.807, 12.775], [-1.08, 3.743, 12.79], [0.006, 1.817, 13.242], [3.141, 3.646, 13.663], [3.126, 0.016, 13.749], [-0.981, 3.496, 15.371], [5.32, 0.151, 15.36], [1.922, 1.839, 15.376], [3.131, 0.013, 16.163], [-0.01, 1.832, 16.59], [3.134, 3.644, 16.132], [4.077, 1.818, 17.221], [1.102, 3.753, 17.23], [1.078, -0.088, 17.224], [3.103, 0.02, 19.011], [0.005, 1.862, 18.949], [3.156, 3.611, 19.012], [4.167, 1.829, 19.947], [1.048, 3.666, 19.921], [1.047, -0.003, 19.923], [-1.042, 3.632, 20.891], [5.248, 0.029, 20.695], [2.056, 1.832, 20.888]]}, "structure_relaxed_in_r2scan": {"lattice_angstrom": [[6.291, 0.0, 0.0], [-3.145, 5.448, 0.0], [2.084, -0.072, 37.042]], "species": ["Rh", "Rh", "Rh", "P", "P", "Rh", "Rh", "Rh", "P", "N", "N", "N", "N", "Ga", "Ga", "Ga", "Ga", "N", "N", "N", "N", "Al", "Al", "Al", "Al", "N", "N", "N", "N", "Ga", "Ga", "Ga", "Ga", "N", "N", "N", "N", "Al", "Al", "Al", "Al", "N", "N", "N", "N", "Ga", "Ga", "Ga", "Ga", "N", "N", "N", "N", "Al", "Al", "Al", "Al", "N", "N", "N", "N", "Ga", "Ga", "Ga", "Ga", "N", "N", "N", "N", "Al", "Al", "Al", "Al", "N", "N", "N", "N", "Ga", "Ga", "Ga", "Ga", "P", "P", "P", "Rh", "Rh", "Rh", "Rh", "Rh", "Rh", "P", "P", "P", "Rh", "Rh", "Rh", "Rh", "Rh", "Rh", "P", "P", "P", "Rh", "Rh", "Rh"], "cartesian_positions_angstrom": [[-0.759, 4.102, -14.091], [2.234, 1.748, -14.493], [2.001, 5.514, -14.491], [0.065, 2.009, -13.73], [3.308, 3.78, -13.721], [0.785, 0.255, -12.504], [1.426, 3.496, -12.508], [4.297, 1.971, -12.656], [0.034, 5.453, -12.266], [0.052, -0.013, -10.467], [4.662, 2.622, -10.532], [1.524, 2.76, -10.46], [-0.029, 5.405, -10.515], [-0.028, 1.806, -9.879], [-1.608, 4.419, -9.868], [3.079, 1.828, -9.857], [1.622, 4.552, -9.832], [-0.016, 1.802, -7.881], [-1.575, 4.502, -7.894], [3.115, 1.79, -7.886], [1.563, 4.542, -7.875], [4.703, 2.692, -7.317], [1.549, 2.713, -7.322], [0.002, -0.009, -7.324], [-0.017, 5.429, -7.312], [-0.001, -0.01, -5.423], [-1.584, 2.709, -5.419], [3.136, -0.011, -5.417], [1.564, 2.718, -5.422], [1.569, 4.534, -4.765], [3.134, 1.807, -4.762], [-1.58, 4.526, -4.762], [-0.006, 1.807, -4.765], [1.573, 4.54, -2.798], [3.145, 1.816, -2.798], [-1.573, 4.54, -2.798], [0.0, 1.816, -2.798], [0.0, 0.0, -2.226], [-1.573, 2.724, -2.226], [3.145, 0.0, -2.226], [1.573, 2.724, -2.226], [0.0, 0.0, -0.334], [-1.573, 2.724, -0.334], [3.145, 0.0, -0.334], [1.573, 2.724, -0.334], [1.573, 4.54, 0.334], [3.145, 1.816, 0.334], [-1.573, 4.54, 0.334], [0.0, 1.816, 0.334], [1.573, 4.54, 2.3], [3.145, 1.816, 2.3], [-1.573, 4.54, 2.3], [0.0, 1.816, 2.3], [0.0, 0.0, 2.872], [-1.573, 2.724, 2.872], [3.145, 0.0, 2.872], [1.573, 2.724, 2.872], [-0.004, 0.002, 4.768], [-1.585, 2.724, 4.766], [3.137, 0.002, 4.768], [1.56, 2.73, 4.766], [1.567, 4.546, 5.427], [3.129, 1.82, 5.425], [-1.579, 4.538, 5.428], [-0.012, 1.819, 5.424], [-0.026, 1.822, 7.384], [-1.581, 4.531, 7.393], [3.106, 1.823, 7.388], [1.563, 4.556, 7.392], [3.13, 0.009, 7.954], [1.533, 2.74, 7.964], [0.002, 0.011, 7.96], [4.686, 2.709, 7.966], [3.137, 0.019, 9.853], [1.485, 2.771, 9.862], [0.048, 0.02, 9.848], [4.643, 2.671, 9.863], [1.591, 4.59, 10.497], [3.032, 1.826, 10.514], [-1.557, 4.499, 10.497], [-0.058, 1.818, 10.646], [2.091, 5.134, 12.782], [1.937, 1.79, 12.889], [-0.999, 3.931, 12.762], [-0.266, 1.8, 13.182], [3.283, 3.434, 13.653], [3.259, 0.185, 13.722], [-0.838, 3.509, 15.339], [5.418, 0.073, 15.332], [1.866, 1.845, 15.363], [3.191, 0.025, 16.104], [0.03, 1.782, 16.661], [3.226, 3.599, 16.071], [4.132, 1.812, 17.141], [1.173, 3.756, 17.266], [1.164, -0.132, 17.198], [3.108, 0.146, 19.079], [0.012, 1.766, 18.993], [3.366, 3.586, 19.083], [4.239, 1.83, 20.215], [1.13, 3.683, 19.587], [1.122, -0.002, 20.168], [-0.77, 3.634, 20.957], [5.249, -0.104, 20.764], [2.019, 2.006, 20.959]]}}], "notes_on_the_results": {"notes": ["the search could add or remove atoms at the chemical potentials given, as if from a reservoir, and the interface energy includes what that gained; had the two crystals been their only source, with pure elements left over or the alloy's proportions shifted, the same cells would give 2.38 J/m², or less if those elements reacted in turn"]}, "run_times": ["structure search with the learned potential PET-MAD, 4 runs (105 to 182 atoms): 363 to 696 s each on 16 vCPUs (Intel Xeon).", "r²SCAN relaxation in our DFT code, 4 runs (105 to 182 atoms): 209 to 362 s each on 16 vCPUs (Intel Xeon).", "r²SCAN single point in our DFT code (134 atoms): 1,148 s on 16 vCPUs (Intel Xeon).", "r²SCAN single point in our DFT code, 3 runs (105 to 182 atoms): 131 to 413 s each on 16 vCPUs (AMD EPYC, Intel Xeon)."]}